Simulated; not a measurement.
{"formula": "ScPd6Sn2", "space_group": "C2/m", "property": "plasma frequency and Fermi velocity", "method": {"name": "r²SCAN", "program": "The DFT code and BoltzTraP2 26.3.1", "known_error": "In our tests on 28 metals, its plasma frequencies missed the measured ones by 13% in the median and were mostly too high, most of all in the magnets Fe and FeSn, at 1.7 and 2.6 times the measured."}, "notes": ["BoltzTraP2 interpolated the bands from 1024 irreducible k-points. The sums over the Fermi surface are at 300 K, without spin–orbit coupling. The plasma frequency is Drude's, unscreened. All electrons are taken to have one mean free path λ, which isn't calculated. Correlations that make electrons heavier are left out."], "structure": {"cell": {"a": 8.787, "b": 4.215, "c": 8.297, "beta": 104.2}, "sites": [["Sc", "2a", 0, 0, 0], ["Pd", "4i", 0.0109, 0, 0.3239], ["Pd", "4i", 0.3405, 0, 0.4398], ["Pd", "4i", 0.3453, 0, 0.0978], ["Sn", "4i", 0.3076, 0, 0.7516]], "relaxed_in": "r²SCAN", "starting_structure": "a calculated one from the Alexandria database"}, "values": {"plasma_frequency_eV": 4.43, "rms_fermi_velocity_1e5_m_per_s": 6.12, "resistivity_times_mean_free_path_1e-16_ohm_m2": 15.9, "lowest_plasma_frequency_eV": 3.64, "highest_plasma_frequency_eV": 5.11, "resistivity_times_mean_free_path_along_best_axis_1e-16_ohm_m2": 12.3, "resistivity_times_mean_free_path_along_worst_axis_1e-16_ohm_m2": 23.4}, "ground_state": {"method": "r²SCAN", "program": "dft", "energy_above_hull_meV_per_atom": 29, "magnetic_order": "none"}, "notes_on_the_results": {"notes": ["The plasma frequency is 5.11 eV at 6° from the normal to the bc plane, 4.43 along b and 3.64 at 6° from c, with a root mean square of 4.43. On their own k-mesh, these sums have 0.33 states per eV and atom at the Fermi level.", "The resistivity times λ is 12.3 × 10⁻¹⁶ Ω m² at 7° from a, 15.6 along b and 23.4 at 7° from the normal to the ab plane, with a harmonic mean of 15.9."]}, "run_times": {"this_property": ["r²SCAN single point with band energies, 5 runs (9 atoms, 300 k-points): from 16 s (bands at 163 k-points) to 27 s (bands at 1,024 k-points) on 16 vCPUs (AMD EPYC), summing to 97 s.", "BoltzTraP2, band interpolation and Boltzmann transport, 3 runs (9 atoms, 5 bands): from 5 s (163 irreducible k-points) to 8 s (1,024 irreducible k-points) on 4 vCPUs (Intel Xeon), summing to 18 s.", "Together these used 27 vCPU-minutes."]}}